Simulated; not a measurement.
{"series": "A free film of polar orthorhombic (Pca2₁) Hf0.5Zr0.5O2 with (111) faces, at its crystal's own lattice, bare", "what_changes": "the thickness", "about": "These values are gathered from the members' own records, and the series may have further members that aren't given here. A pair of members is compared in the methods that have both. The methods disagree on it if two put it in opposite orders, each by more than any stated margin, and it's otherwise too close to tell if one is within that margin. Signs are counted likewise. A percentage is null where the mean size is within the margin. Agreement between methods doesn't show that they're right.", "quantities": [{"quantity": "the film's energy over the compound's usual crystal, in meV per cation", "methods_and_checks": ["Single points, in VASP unless another code is named, on r²SCAN+rVV10 structures that the learned potential PET-MAD searched, at 0 K with static nuclei. One-shot HSE06 is HSE06's energy and levels on r²SCAN+rVV10's orbitals, without self-consistency. r²SCAN+rVV10's bare surface energies, as means over Wulff shapes, against 17 measured on oxides, nearly all by calorimetry on powders: 28% off on average (our mark is 25%), and 7 are too large in size; the changes between them are 79% off (mark 50%), and 37 of 49 go the right way. This missed our marks. The measurements disagree too: monoclinic ZrO2 has 3.45 J/m² by its heat of solution (Radha et al., 2009), and 1.93 by that of adsorbing water (Drazin and Castro, 2015). r²SCAN+rVV10's shifts of the outer atoms, against 18 from diffraction on TiO2, Al2O3, MgO and ZnO: 64% off on average (our mark is 40%), and 12 are too large in size; 16 of 18 have the right sign. This missed our marks. A search with twice the effort, from another seed, found a lower form, by over 0.02 J/m², in 0 of 40 bare films that keep their phase. The largest gain was 0.00 J/m², or 0% of their mean surface energy. The records give the forms so found, but a film with no such start may have missed as much."], "members": [{"member": "2 layers", "note": "Its faces have over 11 μC/cm² of uncancelled charge. Its polar shift is only rough, and can be off by up to 40% of the crystal's. It's taken from its middle cations' bonded anions alone, as the film is too thin or too rearranged for their whole cages.", "r²SCAN+rVV10": 1122.2, "r²SCAN": 975.3, "PBEsol": 931.1, "LDA": 1087.5, "one-shot HSE06": 907.9, "HSE06": 906.2}, {"member": "3 layers", "note": "Its faces have over 11 μC/cm² of uncancelled charge.", "r²SCAN+rVV10": 790.8, "r²SCAN": 693.7, "PBEsol": 661.3, "LDA": 759.4, "one-shot HSE06": 650.3, "HSE06": 649.1}, {"member": "4 layers", "note": "Its faces have over 11 μC/cm² of uncancelled charge.", "r²SCAN+rVV10": 615.9, "r²SCAN": 544.8, "PBEsol": 523.2, "LDA": 596.7, "one-shot HSE06": 515.5, "HSE06": 514.6}, {"member": "5 layers", "note": "Its faces have over 11 μC/cm² of uncancelled charge.", "r²SCAN+rVV10": 509.6, "r²SCAN": 455.1, "PBEsol": 437.7, "LDA": 493.8, "one-shot HSE06": 433.1}, {"member": "6 layers", "note": "Its faces have over 11 μC/cm² of uncancelled charge.", "r²SCAN+rVV10": 438.6, "r²SCAN": 395.3, "PBEsol": 381.0, "LDA": 425.8, "one-shot HSE06": 378.2}, {"member": "8 layers", "note": "Its faces have over 11 μC/cm² of uncancelled charge.", "r²SCAN+rVV10": 349.7, "r²SCAN": 320.2, "PBEsol": 310.0, "LDA": 341.5, "one-shot HSE06": 309.4}, {"member": "10 layers", "note": "Its faces have over 11 μC/cm² of uncancelled charge. A triplet of the film was tried, and didn't converge.", "r²SCAN+rVV10": 296.2, "r²SCAN": 275.2, "PBEsol": 267.4, "LDA": 290.4, "one-shot HSE06": 268.3}], "agreement": {"margin": 3.0, "all methods": {"on_each_member's_sign": {"agree": 7, "disagree": 0}, "on_each_pair's_order": {"agree": 21, "disagree": 0}}, "r²SCAN against r²SCAN+rVV10": {"on_each_member's_sign": {"agree": 7, "disagree": 0}, "on_each_pair's_order": {"agree": 21, "disagree": 0}, "mean_difference": -66.2, "mean_absolute_difference_as_percent_of_the_mean_size": 11.2, "mean_absolute_difference_in_changes_between_members_as_percent_of_their_mean_size": 15.3}, "PBEsol against r²SCAN+rVV10": {"on_each_member's_sign": {"agree": 7, "disagree": 0}, "on_each_pair's_order": {"agree": 21, "disagree": 0}, "mean_difference": -87.3, "mean_absolute_difference_as_percent_of_the_mean_size": 14.8, "mean_absolute_difference_in_changes_between_members_as_percent_of_their_mean_size": 19.8}, "LDA against r²SCAN+rVV10": {"on_each_member's_sign": {"agree": 7, "disagree": 0}, "on_each_pair's_order": {"agree": 21, "disagree": 0}, "mean_difference": -18.3, "mean_absolute_difference_as_percent_of_the_mean_size": 3.1, "mean_absolute_difference_in_changes_between_members_as_percent_of_their_mean_size": 3.9}, "one-shot HSE06 against r²SCAN+rVV10": {"on_each_member's_sign": {"agree": 7, "disagree": 0}, "on_each_pair's_order": {"agree": 21, "disagree": 0}, "mean_difference": -94.3, "mean_absolute_difference_as_percent_of_the_mean_size": 16.0, "mean_absolute_difference_in_changes_between_members_as_percent_of_their_mean_size": 22.6}, "HSE06 against r²SCAN+rVV10": {"on_each_member's_sign": {"agree": 3, "disagree": 0}, "on_each_pair's_order": {"agree": 3, "disagree": 0}, "mean_difference": -153.0, "mean_absolute_difference_as_percent_of_the_mean_size": 18.2, "mean_absolute_difference_in_changes_between_members_as_percent_of_their_mean_size": 22.7}}}, {"quantity": "the film's gap, in eV", "methods_and_checks": ["Single points, in VASP unless another code is named, on r²SCAN+rVV10 structures that the learned potential PET-MAD searched, at 0 K with static nuclei. One-shot HSE06 is HSE06's energy and levels on r²SCAN+rVV10's orbitals, without self-consistency. The crystals' ionisation energies in HSE06, one-shot or self-consistent, against 9 from photoemission on oxides and GaN: 7% off on average (our mark is 10%), and 3 are too large in size; the changes between them are 71% off (mark 50%), and 24 of 27 go the right way. This missed our marks. A search with twice the effort, from another seed, found a lower form, by over 0.02 J/m², in 0 of 40 bare films that keep their phase. The largest gain was 0.00 J/m², or 0% of their mean surface energy. The records give the forms so found, but a film with no such start may have missed as much. One-shot gaps are wider than self-consistent ones by 10% in TiO2, 32% in CeO2, and within 5% of them in our other compounds that had both."], "members": [{"member": "2 layers", "note": "Its faces have over 11 μC/cm² of uncancelled charge. Its polar shift is only rough, and can be off by up to 40% of the crystal's. It's taken from its middle cations' bonded anions alone, as the film is too thin or too rearranged for their whole cages.", "r²SCAN+rVV10": 3.99, "one-shot HSE06": 5.2, "HSE06": 5.06}, {"member": "3 layers", "note": "Its faces have over 11 μC/cm² of uncancelled charge.", "r²SCAN+rVV10": 3.79, "one-shot HSE06": 5.0, "HSE06": 4.84}, {"member": "4 layers", "note": "Its faces have over 11 μC/cm² of uncancelled charge.", "r²SCAN+rVV10": 3.21, "one-shot HSE06": 4.42, "HSE06": 4.21}, {"member": "5 layers", "note": "Its faces have over 11 μC/cm² of uncancelled charge.", "r²SCAN+rVV10": 2.81, "one-shot HSE06": 4.02}, {"member": "6 layers", "note": "Its faces have over 11 μC/cm² of uncancelled charge.", "r²SCAN+rVV10": 2.41, "one-shot HSE06": 3.61}, {"member": "8 layers", "note": "Its faces have over 11 μC/cm² of uncancelled charge.", "r²SCAN+rVV10": 1.6, "one-shot HSE06": 2.81}, {"member": "10 layers", "note": "Its faces have over 11 μC/cm² of uncancelled charge. A triplet of the film was tried, and didn't converge.", "r²SCAN+rVV10": 0.77, "one-shot HSE06": 1.97}], "agreement": {"margin": 0.05, "all methods": {"on_each_member's_sign": {"agree": 7, "disagree": 0}, "on_each_pair's_order": {"agree": 21, "disagree": 0}}, "one-shot HSE06 against r²SCAN+rVV10": {"on_each_member's_sign": {"agree": 7, "disagree": 0}, "on_each_pair's_order": {"agree": 21, "disagree": 0}, "mean_difference": 1.21, "mean_absolute_difference_as_percent_of_the_mean_size": 45.5, "mean_absolute_difference_in_changes_between_members_as_percent_of_their_mean_size": 0.3}, "HSE06 against r²SCAN+rVV10": {"on_each_member's_sign": {"agree": 3, "disagree": 0}, "on_each_pair's_order": {"agree": 3, "disagree": 0}, "mean_difference": 1.04, "mean_absolute_difference_as_percent_of_the_mean_size": 28.4, "mean_absolute_difference_in_changes_between_members_as_percent_of_their_mean_size": 9.0}}}, {"quantity": "the vacuum's level beside the polarisation's negative face, over that beside its positive one, in eV", "methods_and_checks": ["Single points, in VASP unless another code is named, on r²SCAN+rVV10 structures that the learned potential PET-MAD searched, at 0 K with static nuclei. One-shot HSE06 is HSE06's energy and levels on r²SCAN+rVV10's orbitals, without self-consistency. It hasn't been checked against measurements. A search with twice the effort, from another seed, found a lower form, by over 0.02 J/m², in 0 of 40 bare films that keep their phase. The largest gain was 0.00 J/m², or 0% of their mean surface energy. The records give the forms so found, but a film with no such start may have missed as much."], "members": [{"member": "2 layers", "note": "Its faces have over 11 μC/cm² of uncancelled charge. Its polar shift is only rough, and can be off by up to 40% of the crystal's. It's taken from its middle cations' bonded anions alone, as the film is too thin or too rearranged for their whole cages.", "r²SCAN+rVV10": 0.76, "r²SCAN": 0.76, "PBEsol": 0.7, "LDA": 0.7}, {"member": "3 layers", "note": "Its faces have over 11 μC/cm² of uncancelled charge.", "r²SCAN+rVV10": 0.88, "r²SCAN": 0.88, "PBEsol": 0.8, "LDA": 0.8}, {"member": "4 layers", "note": "Its faces have over 11 μC/cm² of uncancelled charge.", "r²SCAN+rVV10": 1.5, "r²SCAN": 1.51, "PBEsol": 1.38, "LDA": 1.38}, {"member": "5 layers", "note": "Its faces have over 11 μC/cm² of uncancelled charge.", "r²SCAN+rVV10": 1.9, "r²SCAN": 1.91, "PBEsol": 1.73, "LDA": 1.74}, {"member": "6 layers", "note": "Its faces have over 11 μC/cm² of uncancelled charge.", "r²SCAN+rVV10": 2.31, "r²SCAN": 2.31, "PBEsol": 2.08, "LDA": 2.11}, {"member": "8 layers", "note": "Its faces have over 11 μC/cm² of uncancelled charge.", "r²SCAN+rVV10": 3.11, "r²SCAN": 3.12, "PBEsol": 2.83, "LDA": 2.83}, {"member": "10 layers", "note": "Its faces have over 11 μC/cm² of uncancelled charge. A triplet of the film was tried, and didn't converge.", "r²SCAN+rVV10": 3.96, "r²SCAN": 3.96, "PBEsol": 3.6, "LDA": 3.6}], "agreement": {"margin": 0.05, "all methods": {"on_each_member's_sign": {"agree": 7, "disagree": 0}, "on_each_pair's_order": {"agree": 21, "disagree": 0}}, "r²SCAN against r²SCAN+rVV10": {"on_each_member's_sign": {"agree": 7, "disagree": 0}, "on_each_pair's_order": {"agree": 21, "disagree": 0}, "mean_difference": 0.00429, "mean_absolute_difference_as_percent_of_the_mean_size": 0.2, "mean_absolute_difference_in_changes_between_members_as_percent_of_their_mean_size": 0.4}, "PBEsol against r²SCAN+rVV10": {"on_each_member's_sign": {"agree": 7, "disagree": 0}, "on_each_pair's_order": {"agree": 21, "disagree": 0}, "mean_difference": -0.186, "mean_absolute_difference_as_percent_of_the_mean_size": 9.0, "mean_absolute_difference_in_changes_between_members_as_percent_of_their_mean_size": 9.5}, "LDA against r²SCAN+rVV10": {"on_each_member's_sign": {"agree": 7, "disagree": 0}, "on_each_pair's_order": {"agree": 21, "disagree": 0}, "mean_difference": -0.18, "mean_absolute_difference_as_percent_of_the_mean_size": 8.7, "mean_absolute_difference_in_changes_between_members_as_percent_of_their_mean_size": 9.3}}}, {"quantity": "the polar shift in the film's middle, as a percentage of the crystal's", "methods_and_checks": ["Single points, in VASP unless another code is named, on r²SCAN+rVV10 structures that the learned potential PET-MAD searched, at 0 K with static nuclei. One-shot HSE06 is HSE06's energy and levels on r²SCAN+rVV10's orbitals, without self-consistency. It hasn't been checked against measurements. A search with twice the effort, from another seed, found a lower form, by over 0.02 J/m², in 0 of 40 bare films that keep their phase. The largest gain was 0.00 J/m², or 0% of their mean surface energy. The records give the forms so found, but a film with no such start may have missed as much."], "members": [{"member": "2 layers", "note": "Its faces have over 11 μC/cm² of uncancelled charge. Its polar shift is only rough, and can be off by up to 40% of the crystal's. It's taken from its middle cations' bonded anions alone, as the film is too thin or too rearranged for their whole cages."}, {"member": "3 layers", "note": "Its faces have over 11 μC/cm² of uncancelled charge.", "r²SCAN+rVV10": 77.0}, {"member": "4 layers", "note": "Its faces have over 11 μC/cm² of uncancelled charge.", "r²SCAN+rVV10": 75.0}, {"member": "5 layers", "note": "Its faces have over 11 μC/cm² of uncancelled charge.", "r²SCAN+rVV10": 75.0}, {"member": "6 layers", "note": "Its faces have over 11 μC/cm² of uncancelled charge.", "r²SCAN+rVV10": 75.0}, {"member": "8 layers", "note": "Its faces have over 11 μC/cm² of uncancelled charge.", "r²SCAN+rVV10": 75.0}, {"member": "10 layers", "note": "Its faces have over 11 μC/cm² of uncancelled charge. A triplet of the film was tried, and didn't converge.", "r²SCAN+rVV10": 75.0}]}]}